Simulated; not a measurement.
{"material": "amorphous Al₀.₈Ta₀.₂O₁.₇ on monolayer WS₂", "family": "amorphous insulators on monolayer channels", "design": {"channel": "WS2", "host": "Al", "guest": "Ta", "share": 0.2, "nitrogen": 0}, "what": "one periodic stack of amorphous Al₀.₈Ta₀.₂O₁.₇ and monolayer WS₂, with two interfaces", "formula": "Al37Ta9W12H8O82S24", "method": "A stack is periodic, with one perfect trigonal prismatic sheet of 12 formula units between the two faces of a film of the insulator. The film was melted and quenched alone by the learned potential PET-MAD, with every mass set to 25 u, and four hydrogens on each face, which extra anions balance (two H₂O in an oxide). Restraints kept it within 21 Å, the anions apart, and each hydrogen on an anion near its face. That potential, with D3's dispersion, laid the sheet on the film and set the stack's height. Then r²SCAN+rVV10 relaxed its atoms for up to about eight steps at Γ, and r²SCAN at one other k-point lined up the sheet and the film's middle by the potentials at their atoms. The insulator's edges are medians over 6 cells of the glass alone, which PET-MAD quenched and r²SCAN relaxed. They are from PBE0 with 1/ε∞ of exact exchange, in one snapshot of PET-MAD's zero-point and 300 K vibrations. The sheet is cut from the 2H crystal, as r²SCAN+rVV10 relaxes that. Its edges are the free sheet's in HSE06, each moved as spin–orbit coupling moves r²SCAN's. The code is our DFT code, but for the crystal, the spin–orbit shifts and the glass's ε∞, which are VASP's.", "check_against_measurements": {"summary": "This method failed its check, against 20 barriers for holes by photoemission on MoS₂ and WS₂ of one or more layers. A change of insulator was 1.31 eV off (root mean square), where 0.5 was allowed and predicting no change gives 1.28. The values were 1.0 eV off, and the worst, one each of TiO₂ and ZnO, 2.5 eV. Three changes of channel on silica were 0.95 eV off, against 0.57. Six conduction edges by internal photoemission were from 0.4 eV too low to 1.4 eV too high. These figures are from before hydrogen was tethered to the anions in the melt. The channel's gap, which the barrier for electrons subtracts, is unchecked, as are the density, the permittivity and the bonds.", "properties": {}}, "caveats": ["The barriers rest on the dipoles of the film's faces, which the potential and the assumed amount of hydrogen set, and the standard errors leave that out. The potential feels no long-range field, and nothing keeps a film unpolarised. So a stack's barriers are for the film's middle, between faces whose own can differ by 2 eV. An insulator that is grown on a sheet may meet it quite differently, and its screening of the sheet's gap isn't included.", "A stack has a gap if r²SCAN gives it over 0.3 eV at its one k-point. The others are averaged in, and the mean is unsound if they are the majority.", "By our own rule, a cell is partly crystallised if its cations' strongest Bragg peak is over half a perfect crystal's. Glassy ones have 0.15 to 0.4 of it, and some lie between.", "The hybrid's gaps of these glasses can miss those of real films by about 2 eV either way. Silica's is 9.9 eV against a measured 8.9 (Afanas'ev and Stesmans, 2000).", "The quick quench leaves defects in some films, such as molecules of water, or silicon with under four anions."], "against_photoemission": "This very pair wasn't compared. In the check's Al₂O₃ on monolayer WS₂, the barrier for holes is 0.32 eV above one group's measured value. This design may miss by another amount.", "this_stack": {"electron_barrier_ev": 1.519, "hole_barrier_ev": 3.489, "r2scan_gap_at_one_k_point_ev": 2.453}, "mean_of_all_stacks": {"electron_barrier_ev": 1.822, "hole_barrier_ev": 3.184, "percent_with_a_gap": 100.0}, "partly_crystallised": false, "strongest_bragg_peak_of_the_cations": 0.189, "closest_pair_across_without_hydrogen": {"atoms": "S–O", "angstrom": 3.13}, "hydrogens_on_no_anion": 0, "oxygens_with_two_or_more_hydrogens": 0, "quench_ps": 14.7, "structure_from_learned_potential": {"lattice_angstrom": [[10.97, 0.0, 0.0], [-5.485, 9.5, 0.0], [0.0, 0.0, 27.18]], "sites_fractional": [["W", 0.1584, 0.6766, 0.0599], ["S", 0.825, 0.3432, 0.0019], ["S", 0.8244, 0.3434, 0.1171], ["W", 0.3254, 0.0102, 0.0601], ["S", 0.9924, 0.6774, 0.0023], ["S", 0.9912, 0.6758, 0.1172], ["W", 0.158, 0.1775, 0.0604], ["S", 0.8247, 0.8433, 0.0026], ["S", 0.8246, 0.8433, 0.1175], ["W", 0.3246, 0.5101, 0.0599], ["S", 0.991, 0.176, 0.0028], ["S", 0.9912, 0.1775, 0.1175], ["W", 0.4914, 0.843, 0.0603], ["S", 0.158, 0.5098, 0.0024], ["S", 0.1572, 0.5092, 0.1174], ["W", 0.4913, 0.343, 0.0598], ["S", 0.1575, 0.0107, 0.0036], ["S", 0.1584, 0.0105, 0.1174], ["W", 0.6581, 0.6764, 0.0601], ["S", 0.3242, 0.3428, 0.0025], ["S", 0.3251, 0.3441, 0.1171], ["W", 0.8239, 0.0095, 0.0601], ["S", 0.4916, 0.6768, 0.0026], ["S", 0.4913, 0.6761, 0.1178], ["W", 0.6579, 0.1768, 0.0596], ["S", 0.3254, 0.8436, 0.0027], ["S", 0.3246, 0.8439, 0.1175], ["W", 0.8246, 0.5097, 0.0595], ["S", 0.4904, 0.1762, 0.0022], ["S", 0.4919, 0.1774, 0.1172], ["W", 0.9907, 0.8426, 0.0602], ["S", 0.6574, 0.5096, 0.0022], ["S", 0.6579, 0.5092, 0.1172], ["W", 0.9909, 0.3434, 0.0598], ["S", 0.6574, 0.0092, 0.0025], ["S", 0.658, 0.0113, 0.1175], ["Ta", 0.4225, 0.7805, 0.6437], ["Al", 0.3124, 0.9394, 0.4487], ["O", 0.2975, 0.4588, 0.8372], ["Al", 0.7842, 0.2499, 0.6405], ["Ta", 0.5841, 0.9044, 0.8245], ["O", 0.3191, 0.6685, 0.426], ["O", 0.1001, 0.4086, 0.5854], ["Ta", 0.4855, 0.561, 0.8228], ["O", 0.7522, 0.9121, 0.5218], ["Al", 0.9269, 0.0388, 0.5061], ["O", 0.7789, 0.4251, 0.5313], ["Al", 0.132, 0.0604, 0.5987], ["Ta", 0.782, 0.4974, 0.675], ["Al", 0.4149, 0.2411, 0.2686], ["O", 0.7003, 0.0626, 0.8611], ["Al", 0.8524, 0.6135, 0.5493], ["O", 0.6458, 0.1053, 0.5048], ["O", 0.2851, 0.2307, 0.8811], ["O", 0.0282, 0.6216, 0.7785], ["O", 0.0461, 0.1225, 0.5556], ["O", 0.7924, 0.5696, 0.4351], ["O", 0.9086, 0.7836, 0.3887], ["O", 0.5137, 0.3312, 0.4947], ["Al", 0.8851, 0.7829, 0.6528], ["Al", 0.4804, 0.7138, 0.3962], ["O", 0.9016, 0.8314, 0.7763], ["O", 0.0067, 0.5623, 0.4155], ["O", 0.9155, 0.0631, 0.7221], ["O", 0.5867, 0.0753, 0.779], ["O", 0.4151, 0.6078, 0.3444], ["O", 0.69, 0.9303, 0.2819], ["Al", 0.6609, 0.1834, 0.8306], ["O", 0.6059, 0.483, 0.683], ["O", 0.0324, 0.3715, 0.744], ["O", 0.2709, 0.8109, 0.5002], ["Ta", 0.1193, 0.3321, 0.5282], ["O", 0.4997, 0.1716, 0.5678], ["O", 0.1464, 0.8647, 0.4194], ["Al", 0.5719, 0.7537, 0.3054], ["Al", 0.6639, 0.9974, 0.5502], ["O", 0.3592, 0.1004, 0.307], ["O", 0.7684, 0.0876, 0.4103], ["O", 0.2197, 0.2259, 0.7085], ["O", 0.5681, 0.7361, 0.8554], ["Al", 0.9323, 0.4422, 0.7688], ["Al", 0.0709, 0.5423, 0.61], ["O", 0.5303, 0.8955, 0.5918], ["Al", 0.4289, 0.2601, 0.8391], ["O", 0.4164, 0.3972, 0.2929], ["Al", 0.4743, 0.2188, 0.6301], ["O", 0.043, 0.3095, 0.8912], ["O", 0.2762, 0.9937, 0.9096], ["O", 0.843, 0.2753, 0.2528], ["O", 0.8139, 0.6374, 0.6117], ["O", 0.978, 0.7443, 0.5005], ["O", 0.035, 0.6466, 0.5705], ["Al", 0.8111, 0.4393, 0.3902], ["O", 0.1464, 0.4156, 0.293], ["O", 0.6589, 0.875, 0.7677], ["O", 0.0981, 0.3588, 0.4026], ["O", 0.9261, 0.6839, 0.6963], ["O", 0.4009, 0.8606, 0.8379], ["O", 0.1766, 0.9416, 0.7225], ["O", 0.709, 0.3104, 0.4361], ["O", 0.9647, 0.2142, 0.4854], ["O", 0.7862, 0.4104, 0.733], ["O", 0.4664, 0.6431, 0.6571], ["O", 0.088, 0.1877, 0.8073], ["Al", 0.6424, 0.1244, 0.4392], ["Al", 0.978, 0.704, 0.4357], ["O", 0.3644, 0.1886, 0.7837], ["O", 0.481, 0.7074, 0.5121], ["O", 0.67, 0.6676, 0.3194], ["Al", 0.3267, 0.686, 0.4917], ["O", 0.1954, 0.9762, 0.5595], ["Al", 0.1398, 0.5226, 0.4251], ["Al", 0.5768, 0.6204, 0.6964], ["Al", 0.808, 0.8903, 0.7405], ["O", 0.0877, 0.1017, 0.3701], ["Al", 0.5547, 0.0674, 0.7152], ["O", 0.4429, 0.649, 0.257], ["Al", 0.0522, 0.951, 0.4017], ["O", 0.9754, 0.0085, 0.4489], ["O", 0.5495, 0.4418, 0.8426], ["O", 0.507, 0.5859, 0.7564], ["O", 0.6114, 0.352, 0.271], ["Al", 0.334, 0.9716, 0.8519], ["Al", 0.6803, 0.2453, 0.5477], ["O", 0.4739, 0.9912, 0.4256], ["O", 0.7679, 0.17, 0.5828], ["O", 0.5862, 0.859, 0.3593], ["Ta", 0.0703, 0.2226, 0.7427], ["Al", 0.6871, 0.4434, 0.4788], ["Ta", 0.3602, 0.1962, 0.5275], ["Al", 0.6393, 0.7195, 0.4957], ["O", 0.6158, 0.6908, 0.4278], ["Ta", 0.9759, 0.166, 0.4007], ["O", 0.1707, 0.5079, 0.4919], ["Al", 0.7047, 0.0377, 0.3404], ["O", 0.4466, 0.8878, 0.6983], ["O", 0.4448, 0.1401, 0.6891], ["Al", 0.7279, 0.6529, 0.3853], ["Ta", 0.0558, 0.8046, 0.7671], ["Al", 0.2993, 0.1239, 0.7266], ["O", 0.2825, 0.3244, 0.521], ["O", 0.9199, 0.433, 0.6452], ["O", 0.5019, 0.157, 0.8582], ["O", 0.1736, 0.8948, 0.8197], ["O", 0.9026, 0.1605, 0.335], ["O", 0.7432, 0.7778, 0.6884], ["O", 0.6822, 0.4778, 0.361], ["O", 0.313, 0.2056, 0.6063], ["Al", 0.133, 0.8063, 0.5368], ["Al", 0.7207, 0.2835, 0.2913], ["Al", 0.168, 0.291, 0.859], ["O", 0.6656, 0.3219, 0.6308], ["O", 0.7119, 0.1325, 0.6857], ["O", 0.8666, 0.3929, 0.3356], ["Al", 0.9672, 0.3256, 0.2993], ["O", 0.8357, 0.3357, 0.8244], ["Al", 0.6006, 0.483, 0.3071], ["O", 0.3454, 0.214, 0.2102], ["O", 0.0046, 0.9474, 0.6365], ["O", 0.7014, 0.6089, 0.5164], ["O", 0.625, 0.1344, 0.3272], ["O", 0.2993, 0.08, 0.4743], ["Al", 0.3229, 0.4908, 0.2968], ["O", 0.233, 0.6775, 0.6309], ["H", 0.4336, 0.0873, 0.3209], ["H", 0.2815, 0.1191, 0.2005], ["H", 0.4499, 0.6584, 0.2217], ["H", 0.7332, 0.9754, 0.2515], ["H", 0.2584, 0.14, 0.8982], ["H", 0.1861, 0.9171, 0.9193], ["H", 0.987, 0.2456, 0.9169], ["H", 0.8991, 0.3294, 0.8486]]}, "structure_after_r2scan": {"lattice_angstrom": [[10.97, 0.0, 0.0], [-5.485, 9.5, 0.0], [0.0, 0.0, 27.18]], "sites_fractional": [["W", 0.1423, 0.6771, 0.0685], ["S", 0.8091, 0.3437, 0.0104], ["S", 0.8084, 0.3436, 0.1262], ["W", 0.3096, 0.0108, 0.0683], ["S", 0.9756, 0.6768, 0.0106], ["S", 0.9752, 0.6767, 0.1261], ["W", 0.1424, 0.1774, 0.0685], ["S", 0.8084, 0.8434, 0.0106], ["S", 0.8088, 0.8435, 0.1262], ["W", 0.3082, 0.5098, 0.0684], ["S", 0.9752, 0.1771, 0.0109], ["S", 0.9755, 0.1771, 0.1263], ["W", 0.4755, 0.8441, 0.0684], ["S", 0.142, 0.5105, 0.0107], ["S", 0.1419, 0.5102, 0.1264], ["W", 0.4752, 0.3431, 0.0684], ["S", 0.1421, 0.0104, 0.0107], ["S", 0.142, 0.0099, 0.1258], ["W", 0.6423, 0.6768, 0.0685], ["S", 0.3086, 0.3436, 0.0106], ["S", 0.3088, 0.3438, 0.1263], ["W", 0.8086, 0.0101, 0.0685], ["S", 0.4754, 0.677, 0.0108], ["S", 0.4751, 0.6768, 0.126], ["W", 0.6423, 0.1772, 0.0682], ["S", 0.309, 0.8437, 0.0106], ["S", 0.3089, 0.844, 0.1262], ["W", 0.8087, 0.5099, 0.0683], ["S", 0.4756, 0.1772, 0.0103], ["S", 0.4764, 0.177, 0.1261], ["W", 0.9751, 0.8433, 0.0683], ["S", 0.6418, 0.51, 0.0107], ["S", 0.642, 0.5097, 0.1262], ["W", 0.9753, 0.3439, 0.0686], ["S", 0.6422, 0.0102, 0.0106], ["S", 0.6423, 0.0107, 0.1262], ["Ta", 0.4308, 0.7854, 0.6389], ["Al", 0.3177, 0.9409, 0.445], ["O", 0.2716, 0.4373, 0.8195], ["Al", 0.7918, 0.2499, 0.6367], ["Ta", 0.5761, 0.909, 0.8194], ["O", 0.3236, 0.6703, 0.4226], ["O", 0.1067, 0.4104, 0.5828], ["Ta", 0.4601, 0.5581, 0.8081], ["O", 0.7573, 0.9152, 0.5181], ["Al", 0.9334, 0.0414, 0.5024], ["O", 0.785, 0.4263, 0.5288], ["Al", 0.1364, 0.0579, 0.5963], ["Ta", 0.7862, 0.4932, 0.6747], ["Al", 0.4051, 0.2307, 0.2755], ["O", 0.6951, 0.0509, 0.8609], ["Al", 0.8564, 0.6129, 0.5472], ["O", 0.6472, 0.1066, 0.5003], ["O", 0.3114, 0.2599, 0.8807], ["O", 0.0371, 0.6123, 0.7742], ["O", 0.0521, 0.1215, 0.5528], ["O", 0.797, 0.5705, 0.432], ["O", 0.9126, 0.7845, 0.3853], ["O", 0.524, 0.3269, 0.4951], ["Al", 0.8887, 0.7799, 0.6501], ["Al", 0.4853, 0.7149, 0.3929], ["O", 0.8853, 0.8071, 0.7727], ["O", 0.0113, 0.5638, 0.4127], ["O", 0.9402, 0.0597, 0.7232], ["O", 0.6112, 0.0945, 0.7776], ["O", 0.4151, 0.6117, 0.3408], ["O", 0.6878, 0.9279, 0.2772], ["Al", 0.685, 0.1935, 0.8325], ["O", 0.6135, 0.4863, 0.6839], ["O", 0.044, 0.3617, 0.7428], ["O", 0.2747, 0.8107, 0.4966], ["Ta", 0.1275, 0.3328, 0.5259], ["O", 0.5036, 0.1679, 0.568], ["O", 0.1504, 0.8672, 0.4169], ["Al", 0.5732, 0.7517, 0.3016], ["Al", 0.6666, 0.9995, 0.5454], ["O", 0.3614, 0.1081, 0.3214], ["O", 0.7747, 0.0885, 0.4075], ["O", 0.2483, 0.2277, 0.7221], ["O", 0.5284, 0.7227, 0.8457], ["Al", 0.9445, 0.4329, 0.7665], ["Al", 0.0775, 0.544, 0.6078], ["O", 0.5291, 0.9029, 0.5865], ["Al", 0.4527, 0.2728, 0.8404], ["O", 0.4142, 0.3947, 0.2941], ["Al", 0.4766, 0.211, 0.6309], ["O", 0.0611, 0.3225, 0.8928], ["O", 0.2918, 0.0259, 0.8985], ["O", 0.8386, 0.2714, 0.2499], ["O", 0.8157, 0.6332, 0.6097], ["O", 0.9818, 0.743, 0.4979], ["O", 0.0412, 0.6482, 0.5684], ["Al", 0.817, 0.4415, 0.3869], ["O", 0.1467, 0.4169, 0.2884], ["O", 0.668, 0.8853, 0.7656], ["O", 0.1026, 0.3607, 0.3986], ["O", 0.9305, 0.6809, 0.6933], ["O", 0.3964, 0.885, 0.8238], ["O", 0.181, 0.9308, 0.7261], ["O", 0.714, 0.3121, 0.4327], ["O", 0.9735, 0.2174, 0.4829], ["O", 0.7966, 0.4052, 0.7314], ["O", 0.4855, 0.6527, 0.6431], ["O", 0.0774, 0.1634, 0.8144], ["Al", 0.6465, 0.1257, 0.4343], ["Al", 0.982, 0.7057, 0.4328], ["O", 0.3576, 0.1344, 0.7962], ["O", 0.4874, 0.7103, 0.5087], ["O", 0.6708, 0.665, 0.316], ["Al", 0.3322, 0.6869, 0.4882], ["O", 0.2012, 0.9762, 0.5562], ["Al", 0.1447, 0.5238, 0.4218], ["Al", 0.5811, 0.6254, 0.6879], ["Al", 0.8113, 0.8888, 0.7385], ["O", 0.0904, 0.1022, 0.3655], ["Al", 0.575, 0.0697, 0.7141], ["O", 0.446, 0.644, 0.2534], ["Al", 0.0566, 0.9524, 0.3974], ["O", 0.9807, 0.0104, 0.4451], ["O", 0.5402, 0.4504, 0.8234], ["O", 0.4864, 0.5988, 0.7426], ["O", 0.6024, 0.3414, 0.2708], ["Al", 0.3129, 0.9821, 0.8371], ["Al", 0.6812, 0.2452, 0.5433], ["O", 0.4783, 0.9897, 0.4216], ["O", 0.7707, 0.1717, 0.5784], ["O", 0.5981, 0.8583, 0.3566], ["Ta", 0.0857, 0.2167, 0.7499], ["Al", 0.6933, 0.4454, 0.476], ["Ta", 0.3659, 0.1933, 0.5266], ["Al", 0.6445, 0.7201, 0.4923], ["O", 0.6188, 0.6883, 0.4247], ["Ta", 0.98, 0.1678, 0.3963], ["O", 0.1784, 0.5069, 0.4884], ["Al", 0.7095, 0.0352, 0.3361], ["O", 0.4661, 0.8903, 0.6953], ["O", 0.4538, 0.1369, 0.6919], ["Al", 0.7321, 0.6533, 0.3816], ["Ta", 0.0442, 0.7866, 0.7656], ["Al", 0.3096, 0.1083, 0.7326], ["O", 0.2914, 0.3242, 0.5201], ["O", 0.9248, 0.4336, 0.6421], ["O", 0.5555, 0.2091, 0.8615], ["O", 0.1353, 0.8664, 0.8233], ["O", 0.9053, 0.16, 0.3306], ["O", 0.7491, 0.7822, 0.6845], ["O", 0.688, 0.4792, 0.3576], ["O", 0.3164, 0.1995, 0.6071], ["Al", 0.1377, 0.8055, 0.5335], ["Al", 0.7186, 0.2797, 0.2895], ["Al", 0.1744, 0.2907, 0.8591], ["O", 0.6672, 0.3172, 0.632], ["O", 0.7278, 0.1312, 0.682], ["O", 0.8689, 0.3918, 0.3324], ["Al", 0.9675, 0.3257, 0.2949], ["O", 0.864, 0.3344, 0.8235], ["Al", 0.6, 0.48, 0.3047], ["O", 0.3152, 0.1796, 0.2207], ["O", 0.0122, 0.9431, 0.6343], ["O", 0.7061, 0.6095, 0.5136], ["O", 0.6279, 0.1319, 0.3264], ["O", 0.3092, 0.0826, 0.4719], ["Al", 0.3232, 0.4912, 0.2937], ["O", 0.2386, 0.678, 0.6301], ["H", 0.4381, 0.0921, 0.3306], ["H", 0.2414, 0.0836, 0.2176], ["H", 0.4517, 0.6553, 0.2181], ["H", 0.7226, 0.9711, 0.2457], ["H", 0.2856, 0.1648, 0.8967], ["H", 0.2016, 0.9541, 0.911], ["H", 0.0143, 0.2734, 0.9223], ["H", 0.93, 0.3351, 0.8485]]}, "definitions": "The barrier for holes is the channel's valence edge less the insulator's, and that for electrons is the insulator's conduction edge less the channel's. By our own rule, the glass's valence edge passes over one filled level for every 20 anions, which in oxides usually puts it 0.2 to 0.7 eV under the highest, and with nitrogen can put it further. Its conduction edge passes over up to as many empty levels that are spread over fewer than ten atoms.", "run_times": ["r²SCAN and HSE06 on the channel in our DFT code, 2 runs (3 to 12 atoms): 22 to 28 s each on 16 vCPUs (AMD EPYC, Intel Xeon).", "melt, quench and vibrations of the glass with PET-MAD, 6 runs (119 atoms): 1,177 to 2,408 s each on 4 vCPUs (AMD EPYC, Intel Xeon).", "r²SCAN relaxation of the glass in our DFT code, 6 runs (119 atoms): 113 to 443 s each on 16 vCPUs (AMD EPYC, Intel Xeon).", "levels of the glass in our DFT code, once with HSE06 and twice with dielectric-dependent PBE0, 6 runs (119 atoms): 193 to 352 s each on 16 vCPUs (AMD EPYC, Intel Xeon).", "melt and quench of the film with PET-MAD, 16 runs (136 atoms): 1,854 to 2,427 s each on 4 vCPUs (AMD EPYC).", "relaxation of the sheet on the film with PET-MAD and D3, 16 runs (172 atoms): 475 to 859 s each on 4 vCPUs (AMD EPYC).", "r²SCAN+rVV10 relaxation of the stack in our DFT code, 16 runs (172 atoms): 51 to 138 s each on 16 vCPUs (AMD EPYC, Intel Xeon)."]}